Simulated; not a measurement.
{"material": "Pt(001) on SiO₂(100) (rutile structure)", "family": "metal films on oxides and halides", "design": {"metal": "Pt(001)", "substrate": "r-SiO2(100)"}, "interface": "Pt(001) on SiO₂(100) (rutile structure)", "metal_structure": "fcc", "model": "A clean film on a clean face, at 0 K. It is strained to a common cell with at least six of its atoms to a layer, and never to a smaller one or a multiple of that, even where the two lattices match, so it usually meets the face at many different sites. The work of adhesion is the work to part them, or twice the metal's surface energy if that is less. The contact angle follows from it by the Young–Dupré equation.", "method": "r²SCAN+rVV10 with PAW at 450 eV, in the DFT code. The learned potential PET-MAD searched for the face's reconstruction and the film's placing, and DFT relaxed the lowest that it found, with the ceramic's lower half held and the film's outer layers rigid. There is no dipole correction. Each material's crystal and surface energy, and an insulator's band edges, were calculated once beforehand, and aren't among this design's timed runs.", "check_against_measurements": {"summary": "The work of adhesion was compared with published wetting, mostly read at second hand (Harding 1970, Ogino 1973, Li 1992, Gladkikh 2015, and others). Nearly all is of liquid drops, whose works were divided by 0.78, the median ratio of the liquids' measured tensions to the calculated surface energies. On 46 pairs, changes were 0.73 J/m² off, against 0.84 for predicting none, but changes of substrate alone were no better than predicting none, and Fe, Co and Ni on silica came out about 1 J/m² too low. So the least change is supported only for a change of metal. A single contact angle, fitted to all pairs, does better, at 0.60. Pairs that reacted in the laboratory were left out, though some are allowed here, such as Ti on MgO. The angle was not scored, and the height and the barrier are unchecked. Three pairs that were found later, on Y₂O₃ and BaTiO₃, were missed by 0.4 to 0.6 J/m², and leave those figures nearly as they are. Only 16 of the listed crystals were compared, so the rest are unchecked, as are films of Sb, Bi and compounds.", "properties": {"work of adhesion": {"bar": "missed, with an error in a change of 0.73 J/m² where at most 0.45 was allowed, and 73% of signs right where 80% were needed", "least_change_taken_as_resolved": "0.8 J/m²"}}, "failed": {"a work of adhesion's change between two substrates": "an error in a change of 0.68 J/m², against a bar of 0.45 and 0.60 for predicting no change"}}, "known_limit": "The work to part is the strained film's, while the metal's surface energy is the unstrained one. The contact angle, the cap on the work of adhesion and any interface energy therefore mix the two, and may be biased where the strain changes the film's area by over 5%, as it does in this cell. The size of that bias wasn't calculated.", "work_of_adhesion_J_per_m2": 0.44, "work_to_part_J_per_m2": 0.44, "work_to_part_before_sides_relax_J_per_m2": 0.45, "work_to_part_by_PET_MAD_J_per_m2": 0.12, "given_back_as_sides_relax_J_per_m2": {"film": 0.01, "ceramic": 0.01}, "contact_angle_degrees": 146, "metal_surface_energy_J_per_m2": 2.5, "ceramic_surface_energy_mean_of_both_faces_J_per_m2": 1.63, "first_layer_above_highest_ceramic_atom_angstrom": 2.73, "first_layer_to_nearest_ceramic_atom": {"Pt–O": {"least_angstrom": 2.78, "mean_angstrom": 3.09, "film_atoms": 11, "film_atoms_near_the_least": 6, "near_means_within_angstrom": 0.35}, "Pt–Si": {"least_angstrom": 3.71, "mean_angstrom": 3.91, "film_atoms": 11, "film_atoms_near_the_least": 8, "near_means_within_angstrom": 0.35}}, "in_the_top_angstrom_of_a_cell_of_the_bare_face": "1 O and 1 Si", "area_angstrom2": 89.1, "film_principal_strains": [0.0681, -0.0157], "angle_as_laid_between_film_shortest_in_plane_bond_and_face_shortest_repeat_degrees": 32.0, "k_mesh": [3, 3, 1], "electron_barrier_with_HSE06_edges_eV": 3.13, "ceramic_HSE06_gap_on_its_mesh_eV": 7.74, "barrier_range_over_the_middle_atoms_eV": 0.04, "barrier_definition": "The bulk's HSE06 conduction edge, lined up on the electrostatic potential at the slab's middle atoms, less the slab's r²SCAN+rVV10 Fermi level. The range is the span of those atoms' line-ups. That span is between single sites of a thin, relaxed slab, and isn't the mean's error. In 173 test designs the innermost atoms alone moved the mean by at most about 0.25 eV.", "bulk_HSE06_and_r2SCAN_edges_seconds_on_16_CPUs": 4, "crystals": ["SiO₂ is indexed in P42/mnm, with a = 4.175 Å, c = 2.668 Å, as DFT relaxed it. It started from the Crystallography Open Database's entry 9005796, which PET-MAD relaxed first."], "structure_relaxed_by_PET_MAD": {"cell_angstrom": [[-8.351, 2.668, 0.0], [0.0, -10.672, 0.0], [0.0, 0.0, 27.522]], "elements": ["O", "O", "O", "O", "O", "O", "O", "O", "Si", "Si", "Si", "Si", "Si", "Si", "Si", "Si", "O", "O", "O", "O", "O", "O", "O", "O", "O", "O", "O", "O", "O", "O", "O", "O", "Si", "Si", "Si", "Si", "Si", "Si", "Si", "Si", "O", "O", "O", "O", "O", "O", "O", "O", "O", "O", "O", "O", "O", "O", "O", "O", "Si", "Si", "Si", "Si", "Si", "Si", "Si", "Si", "O", "O", "O", "O", "O", "O", "O", "O", "O", "O", "O", "O", "O", "O", "O", "O", "Si", "Si", "Si", "Si", "Si", "Si", "Si", "Si", "O", "O", "O", "O", "O", "O", "O", "O", "Pt", "Pt", "Pt", "Pt", "Pt", "Pt", "Pt", "Pt", "Pt", "Pt", "Pt", "Pt", "Pt", "Pt", "Pt", "Pt", "Pt", "Pt", "Pt", "Pt", "Pt", "Pt", "Pt", "Pt", "Pt", "Pt", "Pt", "Pt", "Pt", "Pt", "Pt", "Pt", "Pt", "Pt", "Pt", "Pt", "Pt", "Pt", "Pt", "Pt", "Pt", "Pt", "Pt", "Pt"], "positions_angstrom": [[-3.599, -6.671, 5.5], [-7.774, -6.671, 5.5], [-3.599, -4.003, 5.5], [-7.774, -4.003, 5.5], [-3.599, -1.336, 5.5], [-7.774, -1.336, 5.5], [-3.599, -9.339, 5.5], [-7.774, 1.332, 5.5], [-8.251, -5.337, 6.406], [-4.075, -8.005, 6.406], [-8.251, -2.669, 6.406], [-4.075, -5.337, 6.406], [-8.251, -0.002, 6.406], [-4.075, -2.669, 6.406], [-8.251, -8.005, 6.406], [-4.075, -0.002, 6.406], [-0.924, -6.67, 7.15], [-5.099, -6.67, 7.15], [-0.924, -4.002, 7.15], [-5.099, -4.002, 7.15], [-0.924, -1.334, 7.15], [-5.099, -1.334, 7.15], [-0.924, -9.338, 7.15], [-5.099, 1.333, 7.15], [-2.939, -8.004, 7.694], [-7.115, -8.004, 7.694], [-2.939, -5.336, 7.694], [-7.115, -5.336, 7.694], [-2.939, -2.668, 7.694], [-7.115, -2.668, 7.694], [-2.939, -0.001, 7.694], [-7.115, -0.001, 7.694], [-2.08, -6.67, 8.477], [-6.256, -6.67, 8.477], [-2.08, -4.002, 8.477], [-6.256, -4.002, 8.477], [-2.08, -1.334, 8.477], [-6.256, -1.334, 8.477], [-2.08, -9.338, 8.477], [-6.256, 1.334, 8.477], [-1.277, -8.004, 9.29], [-5.452, -8.004, 9.29], [-1.277, -5.336, 9.29], [-5.452, -5.336, 9.29], [-1.277, -2.668, 9.29], [-5.452, -2.668, 9.29], [-1.277, -0.0, 9.29], [-5.452, -0.0, 9.29], [-3.362, -6.671, 9.798], [-7.538, -6.67, 9.797], [-3.362, -4.002, 9.795], [-7.538, -4.002, 9.796], [-3.363, -1.333, 9.797], [-7.537, -1.333, 9.796], [-3.363, -9.338, 9.799], [-7.537, 1.334, 9.799], [-8.361, -5.336, 10.574], [-4.186, -8.004, 10.576], [-8.361, -2.668, 10.572], [-4.186, -5.337, 10.573], [-8.36, 0.0, 10.574], [-4.185, -2.668, 10.573], [-8.36, -8.004, 10.575], [-4.186, -0.0, 10.576], [-0.874, -6.67, 11.372], [-5.049, -6.671, 11.376], [-0.872, -4.001, 11.371], [-5.049, -4.002, 11.37], [-0.873, -1.333, 11.376], [-5.05, -1.332, 11.377], [-0.873, -9.337, 11.375], [-5.05, 1.333, 11.38], [-3.033, -8.003, 11.944], [-7.209, -8.002, 11.945], [-3.036, -5.335, 11.94], [-7.211, -5.334, 11.94], [-3.034, -2.668, 11.938], [-7.212, -2.668, 11.939], [-3.035, 0.001, 11.943], [-7.209, 0.0, 11.945], [-2.013, -6.664, 12.65], [-6.188, -6.668, 12.654], [-2.014, -4.002, 12.641], [-6.189, -4.001, 12.642], [-2.015, -1.332, 12.65], [-6.191, -1.338, 12.652], [-2.012, -9.336, 12.65], [-6.193, 1.335, 12.652], [-1.515, -7.998, 13.578], [-5.692, -8.007, 13.582], [-1.51, -5.332, 13.57], [-5.688, -5.332, 13.572], [-1.516, -2.67, 13.571], [-5.69, -2.671, 13.572], [-1.51, 0.001, 13.573], [-5.697, -0.001, 13.586], [-7.797, -13.097, 16.307], [-9.296, -4.843, 16.269], [-7.065, -6.552, 16.331], [-8.546, -8.956, 16.313], [-10.105, -11.396, 16.3], [-11.609, -13.82, 16.311], [-10.872, -7.287, 16.306], [-12.347, -9.689, 16.326], [-5.524, -14.789, 16.327], [-13.094, -5.547, 16.272], [-6.321, -10.683, 16.241], [-5.911, -12.733, 18.166], [-7.445, -15.161, 18.164], [-5.143, -6.181, 18.169], [-6.657, -8.615, 18.159], [-8.166, -11.028, 18.148], [-9.7, -13.457, 18.159], [-8.952, -6.912, 18.17], [-10.46, -9.336, 18.174], [-11.972, -11.76, 18.174], [-11.226, -5.222, 18.148], [-12.756, -7.632, 18.152], [-7.805, -13.098, 20.059], [-9.324, -4.852, 20.059], [-7.046, -6.55, 20.059], [-8.564, -8.975, 20.059], [-10.083, -11.401, 20.059], [-11.601, -13.826, 20.059], [-10.842, -7.278, 20.059], [-12.36, -9.703, 20.059], [-5.528, -14.796, 20.059], [-13.12, -5.58, 20.059], [-6.287, -10.673, 20.059], [-5.907, -12.735, 22.022], [-7.426, -15.16, 22.022], [-5.148, -6.186, 22.022], [-6.667, -8.612, 22.022], [-8.185, -11.037, 22.022], [-9.703, -13.462, 22.022], [-8.944, -6.914, 22.022], [-10.462, -9.339, 22.022], [-11.981, -11.764, 22.022], [-11.222, -5.216, 22.022], [-12.74, -7.641, 22.022]]}, "structure_relaxed_by_DFT": {"cell_angstrom": [[-8.351, 2.668, 0.0], [0.0, -10.672, 0.0], [0.0, 0.0, 27.522]], "elements": ["O", "O", "O", "O", "O", "O", "O", "O", "Si", "Si", "Si", "Si", "Si", "Si", "Si", "Si", "O", "O", "O", "O", "O", "O", "O", "O", "O", "O", "O", "O", "O", "O", "O", "O", "Si", "Si", "Si", "Si", "Si", "Si", "Si", "Si", "O", "O", "O", "O", "O", "O", "O", "O", "O", "O", "O", "O", "O", "O", "O", "O", "Si", "Si", "Si", "Si", "Si", "Si", "Si", "Si", "O", "O", "O", "O", "O", "O", "O", "O", "O", "O", "O", "O", "O", "O", "O", "O", "Si", "Si", "Si", "Si", "Si", "Si", "Si", "Si", "O", "O", "O", "O", "O", "O", "O", "O", "Pt", "Pt", "Pt", "Pt", "Pt", "Pt", "Pt", "Pt", "Pt", "Pt", "Pt", "Pt", "Pt", "Pt", "Pt", "Pt", "Pt", "Pt", "Pt", "Pt", "Pt", "Pt", "Pt", "Pt", "Pt", "Pt", "Pt", "Pt", "Pt", "Pt", "Pt", "Pt", "Pt", "Pt", "Pt", "Pt", "Pt", "Pt", "Pt", "Pt", "Pt", "Pt", "Pt", "Pt"], "positions_angstrom": [[-3.599, -6.671, 5.5], [-7.774, -6.671, 5.5], [-3.599, -4.003, 5.5], [-7.774, -4.003, 5.5], [-3.599, -1.336, 5.5], [-7.774, -1.336, 5.5], [-3.599, -9.339, 5.5], [-7.774, 1.332, 5.5], [-8.251, -5.337, 6.406], [-4.075, -8.005, 6.406], [-8.251, -2.669, 6.406], [-4.075, -5.337, 6.406], [-8.251, -0.002, 6.406], [-4.075, -2.669, 6.406], [-8.251, -8.005, 6.406], [-4.075, -0.002, 6.406], [-0.924, -6.67, 7.15], [-5.099, -6.67, 7.15], [-0.924, -4.002, 7.15], [-5.099, -4.002, 7.15], [-0.924, -1.334, 7.15], [-5.099, -1.334, 7.15], [-0.924, -9.338, 7.15], [-5.099, 1.333, 7.15], [-2.939, -8.004, 7.694], [-7.115, -8.004, 7.694], [-2.939, -5.336, 7.694], [-7.115, -5.336, 7.694], [-2.939, -2.668, 7.694], [-7.115, -2.668, 7.694], [-2.939, -0.001, 7.694], [-7.115, -0.001, 7.694], [-2.08, -6.67, 8.477], [-6.256, -6.67, 8.477], [-2.08, -4.002, 8.477], [-6.256, -4.002, 8.477], [-2.08, -1.334, 8.477], [-6.256, -1.334, 8.477], [-2.08, -9.338, 8.477], [-6.256, 1.334, 8.477], [-1.277, -8.004, 9.29], [-5.452, -8.004, 9.29], [-1.277, -5.336, 9.29], [-5.452, -5.336, 9.29], [-1.277, -2.668, 9.29], [-5.452, -2.668, 9.29], [-1.277, 0.0, 9.29], [-5.452, 0.0, 9.29], [-3.36, -6.67, 9.78], [-7.536, -6.67, 9.78], [-3.359, -4.002, 9.778], [-7.535, -4.002, 9.779], [-3.36, -1.334, 9.779], [-7.535, -1.334, 9.779], [-3.36, -9.338, 9.781], [-7.535, 1.334, 9.78], [-8.349, -5.336, 10.583], [-4.173, -8.004, 10.584], [-8.349, -2.668, 10.581], [-4.174, -5.336, 10.582], [-8.348, 0.0, 10.582], [-4.173, -2.668, 10.581], [-8.349, -8.004, 10.584], [-4.173, -0.0, 10.583], [-0.865, -6.67, 11.355], [-5.039, -6.671, 11.358], [-0.863, -4.001, 11.353], [-5.039, -4.002, 11.352], [-0.863, -1.334, 11.358], [-5.039, -1.332, 11.358], [-0.863, -9.337, 11.359], [-5.039, 1.333, 11.36], [-3.02, -8.004, 11.927], [-7.196, -8.004, 11.928], [-3.025, -5.335, 11.924], [-7.198, -5.335, 11.923], [-3.021, -2.668, 11.922], [-7.2, -2.668, 11.924], [-3.022, -0.0, 11.926], [-7.196, -0.0, 11.926], [-1.995, -6.666, 12.655], [-6.169, -6.669, 12.66], [-1.994, -4.004, 12.649], [-6.17, -4.002, 12.648], [-1.997, -1.334, 12.654], [-6.172, -1.338, 12.654], [-1.994, -9.338, 12.658], [-6.174, 1.334, 12.654], [-1.488, -7.999, 13.55], [-5.66, -8.008, 13.55], [-1.481, -5.334, 13.538], [-5.659, -5.332, 13.542], [-1.488, -2.671, 13.544], [-5.658, -2.67, 13.538], [-1.484, -0.001, 13.545], [-5.669, -0.001, 13.554], [-7.803, -13.103, 16.281], [-9.298, -4.85, 16.273], [-7.084, -6.554, 16.304], [-8.53, -8.962, 16.298], [-10.108, -11.407, 16.298], [-11.614, -13.826, 16.283], [-10.896, -7.299, 16.296], [-12.34, -9.705, 16.3], [-5.528, -14.799, 16.317], [-13.082, -5.556, 16.265], [-6.339, -10.695, 16.256], [-5.913, -12.736, 18.136], [-7.441, -15.161, 18.144], [-5.154, -6.191, 18.135], [-6.656, -8.612, 18.132], [-8.182, -11.036, 18.133], [-9.708, -13.464, 18.13], [-8.963, -6.918, 18.138], [-10.46, -9.338, 18.14], [-11.982, -11.767, 18.15], [-11.225, -5.22, 18.13], [-12.765, -7.641, 18.131], [-7.811, -13.1, 19.989], [-9.329, -4.854, 19.989], [-7.052, -6.552, 19.989], [-8.57, -8.977, 19.989], [-10.089, -11.402, 19.989], [-11.607, -13.828, 19.989], [-10.848, -7.279, 19.989], [-12.366, -9.705, 19.989], [-5.534, -14.798, 19.989], [-13.125, -5.582, 19.989], [-6.293, -10.675, 19.989], [-5.913, -12.736, 21.952], [-7.431, -15.162, 21.952], [-5.154, -6.188, 21.952], [-6.672, -8.613, 21.952], [-8.191, -11.039, 21.952], [-9.709, -13.464, 21.952], [-8.95, -6.916, 21.952], [-10.468, -9.341, 21.952], [-11.986, -11.766, 21.952], [-11.227, -5.218, 21.952], [-12.746, -7.643, 21.952]]}, "run_times": ["search of a film's placings with PET-MAD (140 atoms): 98 s on 16 vCPUs (AMD EPYC).", "r²SCAN+rVV10 relaxation of a slab, 5 runs (44 to 140 atoms): 56 to 356 s each on 16 vCPUs (AMD EPYC, Intel Xeon).", "r²SCAN+rVV10 levels of a slab (140 atoms): 76 s on 16 vCPUs (AMD EPYC)."]}